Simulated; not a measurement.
{"formula": "Y2TeS", "space_group": "R3m", "property": "orbital make-up of the electronic states", "method": {"name": "r²SCAN+rVV10, with Löwdin's projections of the states", "program": "our DFT code", "known_error": "In our tests on 61 crystals, our DFT code and VASP agreed within 0.05 eV on a centre and 1 point on a share nine times in ten, but another choice of orbitals often changes a share by 10 to 60% of itself, and typically moves a centre by 0.1 eV, or by 0.3 for an early metal's d and 0.7 for a metal's p."}, "notes": ["Our DFT code projects the states on free atoms' orbitals, made orthogonal by Löwdin's method, and our own script averages over energy, so counts and shares are approximate.", "A shell's centre is the mean energy of the middle 80% of its filled states, over all its element's atoms, and its marks are the means around their 10% and 90% points. Its count includes its share of the bonds, so a formally empty shell has one too.", "Energies are from the Fermi level, and states are counted down to −17 eV. A shell may have gaps between its marks, so its centre is a mean and needn't be a level. Weight in a distant band can pull a mark far out, and the centre too.", "Densities of states are of both spins, and are converged to about 5%, except beside narrow peaks and in dips. Those at the Fermi level are averaged over about 0.1 eV, so beside a steep edge they take in its tail.", "The rest of the states lies in shells that aren't named, such as most elements' outer s, or in no orbital, as between the atoms. Most metals' empty p shells aren't projected on, so their neighbours' counts and shares take in part of that weight.", "The d shell of Y is wide enough to take in part of the neighbours' states, so its weight in the filled states and at the Fermi level can be too high.", "These states are calculated without spin–orbit coupling, which would split Te 5p."], "caution": "The crystal's structure or ground state is in some doubt; see the notes after the results.", "values": {"filled_shells": {"Y 4d": {"electrons_per_atom": 2.2, "centre_eV": null, "lower_mark_eV": null, "upper_mark_eV": -0.7}, "Te 5s": {"electrons_per_atom": 1.6, "centre_eV": -12.59, "lower_mark_eV": -13.0, "upper_mark_eV": -11.9}, "Te 5p": {"electrons_per_atom": 4.5, "centre_eV": -4.16, "lower_mark_eV": -5.8, "upper_mark_eV": -2.9}, "S 3p": {"electrons_per_atom": 4.6, "centre_eV": -5.79, "lower_mark_eV": -6.6, "upper_mark_eV": -4.6}}, "states_at_the_fermi_level_per_eV_per_atom": 0.088, "mean_states_per_eV_per_atom_in_ranges_from_the_fermi_level": {"−1.5 to 0 eV": 0.31, "−0.3 to 0 eV": 0.049, "0 to 0.3 eV": 0.37, "0 to 1.5 eV": 0.66}, "shares_at_the_fermi_level_percent": {"Y 4d": 84, "Te 5p": 4, "S 3p": 3, "the rest": 9}, "states_at_the_fermi_level_per_eV_per_atom_of_its_element": {"Y 4d": 0.15, "Te 5s": 0.002, "Te 5p": 0.014, "S 3p": 0.011}}, "structure": {"cell": {"a": 4.012, "c": 21.282}, "sites": [["Y", "3a", 0, 0, 0], ["Y", "3a", 0, 0, 0.1949], ["Te", "3a", 0, 0, 0.43], ["S", "3a", 0, 0, 0.6003]], "relaxed_in": "r²SCAN+rVV10", "starting_structure": "a calculated one from the Alexandria database"}, "ground_state": {"method": "r²SCAN+rVV10", "program": "our DFT code", "energy_above_hull_meV_per_atom": 15, "magnetic_order": "none"}, "notes_on_the_results": {"notes": ["Part of Y 4d lies far down, among the s bands, which pull its lower mark down to −10.1 eV, and can pull its centre too, which comes out at −3.61 eV, so neither is given as a value.", "Within 1.5 eV of the Fermi level the density of states, per eV and atom and averaged over about 0.1 eV, is highest (1.09) at +0.65 eV. It stays above half of that from +0.28 to +0.93 eV. Within 1.5 eV of the Fermi level it is lowest (0.044) at −0.15 eV.", "The remaining notes are on the crystal's structure and ground state.", "The crystal lies 15 meV per atom above another structure of this formula, one built by analogy with a form of Y₂CTe, in space group P6_3/mmc."]}, "run_times": {"this_property": ["Our DFT code, r²SCAN+rVV10 single point with density of states (4 atoms, 10×10×10 k-mesh, 19×19×19 k-mesh for the density of states): 25 s on 16 vCPUs (AMD EPYC)."]}}